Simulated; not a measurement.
{"formula": "CeRu2Si2", "space_group": "I4/mmm", "property": "the elastic constants, and the bulk, shear and Young's moduli, in HSE06", "method": {"name": "small strains in HSE06, starting from the crystal as relaxed in HSE06", "program": "dft", "run_in": "HSE06", "as_run": ["There are no reliable elastic constants in HSE06. A cell's moments in r²SCAN differ between the two k-meshes, so it can't correct for the coarse k-mesh."], "in_general": "The crystal is relaxed in HSE06, with D3 dispersion if its ground state is in HSE06+D3 or has layers, chains or molecules, and strained slightly along each independent direction, in its magnetic order. Each cell's atoms are relaxed on a coarse k-mesh, and r²SCAN's change of stress on a fine one corrects for that, except in magnetic, correlated or nearly gapless insulators. The moduli are Hill's means at 0 K. The DFT code relaxes the crystal and each strained cell's atoms, and gives the stresses. Our own scripts combine them and fit the constants."}, "caution": "Some of these results are doubtful; see the notes after them.", "values": {"bulk_modulus_in_HSE06_in_GPa": null, "shear_modulus_in_HSE06_in_GPa": null, "Young's_modulus_in_HSE06_in_GPa": null}, "structure": {"cell": {"a": 4.204, "c": 9.792}, "sites": [["Ce", "2a", 0, 0, 0], ["Ru", "4d", 0, 0.5, 0.25], ["Si", "4e", 0, 0, 0.3592]], "relaxed_in": "HSE06", "starting_structure": "a measured one from the Crystallography Open Database"}, "notes_on_the_results": {"notes": ["There are no reliable elastic constants in HSE06. A cell's moments in r²SCAN differ between the two k-meshes, so it can't correct for the coarse k-mesh.", "A linear fit to the stresses all the same gives, in GPa, C₁₁ = 284, C₁₂ = 118, C₁₃ = 70.5, C₃₃ = 189, C₄₄ = 77.8, C₆₆ = 130 (atoms relaxed under strains of about 2%, x along a and y in the plane of a and b, averaged over magnetic domains). Hill's mean of those gives a bulk modulus of 137 GPa and a shear modulus of 87.9 GPa. These numbers may be far off, and don't count as results."]}, "run_times": {"this_calculation": ["r²SCAN relaxation in a fixed cell for the elastic constants, 12 runs (10 atoms, 10×10×10 k-mesh, spin-polarised): from 3.2 min (3 steps) to 17 min (6 steps) on 16 vCPUs (AMD EPYC), summing to 1.7 h.", "r²SCAN relaxation in a fixed cell for the elastic constants, with its SCF unconverged, 2 runs (10 atoms, 10×10×10 k-mesh, spin-polarised): 3.1 to 7.5 min each on 16 vCPUs (AMD EPYC).", "HSE06 relaxation in a fixed cell for the elastic constants, 9 runs (10 atoms, 81 k-points, spin-polarised): from 7.8 min (4 steps) to 32 min (6 steps) on 16 vCPUs, summing to 2.5 h.", "r²SCAN single point for the elastic constants, 20 runs (10 atoms, spin-polarised): from 87 s (81 k-points) to 9.0 min (90 k-points) on 4 vCPUs, summing to 79 min.", "r²SCAN single point for the elastic constants, 13 runs (10 atoms, spin-polarised): from 27 s (90 k-points) to 21 min (10×10×10 k-mesh) on 16 vCPUs, summing to 54 min.", "r²SCAN single point for the elastic constants, with its SCF unconverged, 2 runs (10 atoms, 10×10×10 k-mesh, spin-polarised): 6.4 to 10 min each on 16 vCPUs.", "HSE06 single point for the elastic constants, 8 runs (10 atoms, 90 k-points, spin-polarised): 4.7 to 15 min each on 16 vCPUs (AMD EPYC), summing to 74 min.", "Together these used 115 vCPU-hours."]}}